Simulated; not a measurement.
{"formula": "CaCuP", "space_group": "P6_3/mmc", "property": "point defect", "of": {"defect": "Ca vacancy"}, "method": {"name": "r²SCAN supercell at one k-point, searched from several starting structures in PBEsol, corrected for its size, and set against HSE06's band edges", "program": "VASP 6.6.1, with our DFT code for the band edges and the permittivity, and pydefect 0.10.1 for the correction", "known_error": "This sort of defect wasn't checked systematically, but donors' levels deeper than 0.1 eV were 0.4 eV from measured ones on average, and anion vacancies' 0.6 eV; formation energies were 0.5 eV off for Schottky and Frenkel pairs, nearly all in halides, and a like calculation of neutral oxygen vacancies was 0.8 eV off; those tests had no host whose gap r²SCAN closes."}, "notes": ["Charges from +2 to −2 were calculated, in a supercell of 48 atoms whose images lie 10.5 Å apart. There, at one mean-value k-point, away from Γ, VASP relaxed eight defect structures with PBEsol, and then, with r²SCAN, the best at each charge that the defect held. A relaxation stops, often at its first step in the second functional, once it is predicted to gain under 4 meV more in the first or 8 meV in the second, and that gain is counted. One that runs out of steps may have up to 50 meV left. The size correction (after Kumagai and Oba) uses a static permittivity of 16.1 to 19.3 by axis, from our DFT code's perturbation theory with r²SCAN. That functional gives this crystal next to no gap, so the permittivity is a rough one, from a coarse k-mesh that avoids the points of high symmetry, and with the response to a field in HSE06.", "At a charge of 0 or above, the vacancy's holes can bond the anions around it in many ways. So further starting structures brought those anions together, or moved one towards the empty site. The most promising new structures, if any, were also relaxed in r²SCAN, and count where it finds them clearly lower. A still lower one isn't ruled out."], "caution": "Some of these results are doubtful; see the notes after them.", "values": {"host_band_gap_eV": 0.41, "stable_charges": [0, -1, -2], "transition_levels": [{"charges": "0/-1", "above_valence_band_eV": 0.01, "below_conduction_band_eV": 0.4, "kind": "shallow acceptor"}, {"charges": "-1/-2", "above_valence_band_eV": 0.04, "below_conduction_band_eV": 0.37, "kind": "shallow acceptor"}], "formation_energy_with_fermi_level_at_valence_band_top_eV": {"0": 0.54, "-1": 0.55, "-2": 0.59}, "formation_energy_with_fermi_level_in_mid_gap_eV": 0.17, "growth_for_these_energies": {"favours_the_defect": "most", "chemical_potentials_from_elements_at_0_K_eV": {"Ca": -2.62}, "in_equilibrium_with": ["solid CaCu₄P₂ from the Materials Project", "solid Ca₂Cu₃P₄ from OQMD"]}, "opposite_growth": {"chemical_potentials_from_elements_at_0_K_eV": {"Ca": -0.69}, "in_equilibrium_with": ["solid CaCu₅ from the Materials Project", "solid Ca₃P₂ from OQMD"], "adds_to_formation_energy_eV": 1.93}}, "structure": {"cell": {"a": 4.01, "c": 7.895}, "sites": [["Ca", "2a", 0, 0, 0], ["Cu", "2c", "1/3", "2/3", 0.25], ["P", "2d", "1/3", "2/3", 0.75]], "relaxed_in": "r²SCAN", "starting_structure": "a calculated one from the Materials Project"}, "ground_state": {"method": "r²SCAN", "program": "our DFT code", "energy_above_hull_meV_per_atom": 0, "magnetic_order": "none"}, "notes_on_the_results": {"notes": ["Aligned by the mean electrostatic potential, HSE06's valence-band top lies 0.32 eV below r²SCAN's, and its conduction-band bottom 0.12 eV above r²SCAN's, whose bands overlap by 0.03 eV with the supercell's settings. Since its bands meet or nearly do, r²SCAN's edges needn't be the same states as HSE06's, so whatever rests on them is rough. Unless it is said below, a deep level stays put while those edges move, so its depth changes by that edge's shift.", "The level (0/−1) is shallow: no deeper state of its hole was found by a search that began in PBEsol, and a hydrogen-like model with a calculated band mass of 0.23 free-electron masses binds it by roughly 0.011 eV. The level (−1/−2) is shallow: no deeper state of its hole was found by a search that began in PBEsol, and a hydrogen-like model with a calculated band mass of 0.23 free-electron masses binds it by roughly 0.043 eV.", "At a charge of −2, its 6 nearest Cu (at first 3.04 Å away) move about 0.05 Å inwards, and its 6 nearest P (at first 3.04 Å away) move about 0.1 Å outwards.", "With the Fermi level less than 0.12 eV below the conduction-band bottom its energy is below zero, so it would form until it had pushed the Fermi level back.", "With so narrow a gap in r²SCAN the bands are far from parabolic, so the band mass is rough, and so is a shallow level's depth.", "The remaining notes are on the crystal's structure and ground state.", "The ground state's bands, in r²SCAN, touch or overlap only slightly, and that functional can close a real gap."]}, "run_times": {"this_property": ["Our DFT code, r²SCAN single point (6 atoms, 108 k-points): 5 s on 4 vCPUs (AMD EPYC).", "Our DFT code, HSE06 single point with band energies (6 atoms, 196 k-points, bands at 2 k-points): 32 s on 16 vCPUs (AMD EPYC).", "Our DFT code, r²SCAN single point with band energies (6 atoms, 196 k-points, bands at 4 k-points): 7 s on 4 vCPUs (AMD EPYC).", "Our DFT code, r²SCAN DFPT permittivity and Born charges with their ground state (6 atoms, 108 k-points): 2.4 min on 4 vCPUs (AMD EPYC).", "Our DFT code, HSE06 DFPT permittivity and Born charges with their ground state (6 atoms, 108 k-points): 12 min on 16 vCPUs (AMD EPYC).", "Our DFT code, r²SCAN DFPT Γ-point phonons with their ground state (6 atoms, 108 k-points): 7.9 min on 4 vCPUs (AMD EPYC).", "pydefect, finite-size charge corrections, 5 runs: 2 to 3 s each on 4 vCPUs (AMD EPYC), summing to 13 s.", "Its runs, timed or not, include those on the perfect crystal, and any on an element, but not those behind its hull of competing phases."]}}